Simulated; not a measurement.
{"formula": "ZnMn2GaO6", "space_group": "P1", "property": "electronic permittivity and Born charges", "method": {"name": "HSE06 perturbation theory, with the ions held, on the structure from r²SCAN+U (U = 1.7 eV on Mn), in its magnetic order", "program": "dft", "known_error": "In our tests of HSE06 on 15 magnetic insulators, beside four in which it gave no value or didn't finish, the electronic permittivity was typically 6% from the measured one, and no crystal's mean error was much over 10%, except in two compounds of Eu, whose values were 20 and 51% too high."}, "notes": ["The indices and the reflectance, at normal incidence, hold well below the gap and above the vibrations, and the polarisability is by Clausius and Mossotti's relation. A single permittivity is a mean over directions, and the single index and the reflectance follow from the mean electronic permittivity. The principal indices are listed lowest first, and the birefringence is their spread.", "Tensors have x along a and y in the plane of a and b, and a Born tensor is that of the atom at its site's listed position, with a row for each direction of the field. An element's sites are numbered in the structure's order.", "The structure's stability wasn't tested in HSE06.", "The remaining notes are on the crystal's structure and ground state.", "In our tests on oxides, the gap in r²SCAN with a U missed measured ones by 0.5 eV on average, and was about as often too wide as too narrow.", "r²SCAN+U can choose the wrong magnetic order, or give one to a crystal that really has none."], "caution": "Some of these results are doubtful; see the notes after them.", "values": {"electronic_permittivity": 6.09, "refractive_index": 2.47, "principal_refractive_indices": [2.425, 2.472, 2.509], "birefringence": 0.084, "reflectance_below_the_gap": 0.179, "electronic_polarisability_Å3_per_formula_unit": 14.8, "electronic_permittivity_tensor": [[6.19, -0.15, -0.1], [-0.15, 6.02, -0.06], [-0.1, -0.06, 6.07]], "born_charges_e": [{"site": "Zn", "mean": 2.4, "tensor": [[2.35, 0.07, -0.06], [-0.23, 2.27, 0.18], [-0.11, -0.06, 2.59]]}, {"site": "Mn1", "mean": 3.94, "tensor": [[3.96, -1.02, -0.01], [0.28, 3.38, -0.33], [-0.47, -0.26, 4.48]]}, {"site": "Mn2", "mean": 4.4, "tensor": [[4.69, 0.67, -0.06], [-0.72, 4.31, -0.14], [0.14, -0.12, 4.21]]}, {"site": "Ga", "mean": 3.21, "tensor": [[3.4, -0.07, 0.08], [-0.06, 3.74, -0.28], [-0.04, 0.21, 2.5]]}, {"site": "O1", "mean": -2.34, "tensor": [[-2.56, -0.55, 0.8], [-0.7, -2.13, 0.81], [0.7, 0.79, -2.34]]}, {"site": "O2", "mean": -2.29, "tensor": [[-2.66, 0.26, -0.87], [0.32, -1.91, 0.66], [-0.86, 0.75, -2.3]]}, {"site": "O3", "mean": -2.39, "tensor": [[-2.75, 0.55, -1.25], [0.41, -1.91, 0.28], [-1.32, 0.17, -2.53]]}, {"site": "O4", "mean": -2.26, "tensor": [[-2.38, -0.5, 1.06], [-0.4, -2.13, 0.29], [1.32, 0.18, -2.28]]}, {"site": "O5", "mean": -2.29, "tensor": [[-1.9, 0.34, 0.41], [0.44, -2.98, -0.6], [0.7, -0.84, -2.0]]}, {"site": "O6", "mean": -2.37, "tensor": [[-2.14, 0.27, -0.09], [0.67, -2.64, -0.87], [-0.05, -0.82, -2.33]]}]}, "structure": {"cell": {"a": 4.926, "b": 5.023, "c": 5.25, "alpha": 116.25, "beta": 89.98, "gamma": 118.61}, "sites": [["Zn", "1a", 0, 0, 0], ["Mn", "1a", 0.2701, 0.5363, 0.8354], ["Mn", "1a", 0.7782, 0.5542, 0.3584], ["Ga", "1a", 0.4775, 0.9546, 0.4499], ["O", "1a", 0.0602, 0.7175, 0.1374], ["O", "1a", 0.1692, 0.7248, 0.6263], ["O", "1a", 0.4066, 0.4644, 0.1389], ["O", "1a", 0.5422, 0.4151, 0.6179], ["O", "1a", 0.6732, 0.0879, 0.1572], ["O", "1a", 0.8593, 0.0189, 0.6206]], "relaxed_in": "r²SCAN+U (U = 1.7 eV on Mn)", "starting_structure": "a calculated one from the Alexandria database"}, "ground_state": {"method": "r²SCAN+U", "program": "dft", "energy_above_hull_meV_per_atom": 56, "magnetic_order": "ferromagnetic"}, "notes_on_the_results": {"notes": ["Where the gap without exact exchange is narrow or closed, as it is here, HSE06's electronic permittivity can be far off.", "The remaining notes are on the crystal's structure and ground state.", "The gap depends on the magnetic order: on the k-points of the final runs in r²SCAN+U, an order with opposed spins at +9.2 meV per Mn has a gap about 0.5 eV wider than the given order's."]}, "run_times": {"this_property": ["HSE06 single point (10 atoms, 100 k-points, spin-polarised): 3.5 min on 16 vCPUs (Intel Xeon).", "HSE06 DFPT permittivity and Born charges with their ground state (10 atoms, 100 k-points, further k-points of its own for the field's response, spin-polarised): 14 min on 16 vCPUs (Intel Xeon).", "Together these used 4.6 vCPU-hours."]}}